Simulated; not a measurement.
{"formula": "SrCaSe2", "space_group": "P4/nmm", "property": "point defect", "of": {"defect": "interstitial Se"}, "method": {"name": "r²SCAN+rVV10 supercell at one k-point, searched from several starting structures in PBEsol, corrected for its size, and set against HSE06's band edges", "program": "VASP 6.6.1, with our DFT code for the band edges and the permittivity, and pydefect 0.10.1 for the correction"}, "notes": ["Charges from +2 to −2 were calculated, in a supercell of 48 atoms whose images lie 9.6 Å apart. There, at one mean-value k-point, away from Γ, VASP relaxed 16 defect structures with PBEsol, and then, with r²SCAN+rVV10, the best at each charge that the defect held. A relaxation stops, often at its first step in the second functional, once it is predicted to gain under 4 meV more in the first or 8 meV in the second, and that gain is counted. One that runs out of steps may have up to 50 meV left. The size correction (after Kumagai and Oba) uses a static permittivity of 10.7 to 11.3 by axis.", "The remaining notes are on the crystal's structure and ground state.", "The gap in r²SCAN+rVV10 is typically 20 to 30% too narrow, by our tests."], "caution": "Some of these results are doubtful; see the notes after them.", "values": {"host_band_gap_eV": 2.99, "stable_charges": [1, 0], "transition_levels": [{"charges": "+1/0", "above_valence_band_eV": 0.34, "below_conduction_band_eV": 2.65}], "formation_energy_with_fermi_level_at_valence_band_top_eV": {"+2": 1.14, "+1": 1.01, "0": 1.35, "-2": 7.44}, "formation_energy_with_fermi_level_in_mid_gap_eV": 1.35, "growth_for_these_energies": {"favours_the_defect": "most", "chemical_potentials_from_elements_at_0_K_eV": {"Se": 0.0}, "in_equilibrium_with": ["the phases into which the crystal would decompose, in its place", "elemental Se"]}, "opposite_growth": {"chemical_potentials_from_elements_at_0_K_eV": {"Se": -4.67}, "in_equilibrium_with": ["the phases into which the crystal would decompose, in its place", "elemental Ca", "solid CaSe from the Materials Project"], "adds_to_formation_energy_eV": 4.67}, "unpaired_electrons": {"+1": 1, "0": 0}, "capture_of_a_carrier": {"charge_before": 1, "captures": "electron", "zero_phonon_line_eV": 2.66, "relaxation_energy_eV": 0.36, "mean_phonon_energy_meV": 24, "huang_rhys_factor": 15.1, "classical_barrier_to_nonradiative_capture_eV": 3.64, "emission_peak_if_radiative_eV": 2.29, "emission_width_at_300_K_eV": 0.33}}, "structure": {"origin_choice": 2, "cell": {"a": 4.31, "c": 12.135}, "sites": [["Sr", "2c", 0.25, 0.25, 0.1284], ["Ca", "2c", 0.25, 0.25, 0.6216], ["Se", "2c", 0.25, 0.25, 0.3809], ["Se", "2c", 0.25, 0.25, 0.8688]], "relaxed_in": "r²SCAN+rVV10", "starting_structure": "a calculated one from the Open Quantum Materials Database"}, "ground_state": {"method": "r²SCAN+rVV10", "program": "our DFT code", "energy_above_hull_meV_per_atom": 20, "magnetic_order": "none"}, "notes_on_the_results": {"notes": ["Aligned by the mean electrostatic potential, HSE06's valence-band top lies 0.30 eV below r²SCAN+rVV10's, and its conduction-band bottom 0.19 eV above r²SCAN+rVV10's, whose gap is 2.50 eV with the supercell's settings. Unless it is said below, a deep level stays put while those edges move, so its depth changes by that edge's shift.", "No negative state was found to be stable in the gap (though the crossing (0/−2) lies only 0.05 eV inside the conduction band).", "At a charge of 0, it has 1 Se at 2.38 Å and 2 Ca at 2.69 Å, and one Se atom has moved 1.1 Å away from it. At a charge of +1, with one unpaired electron and 55% of the atoms' spin on two Se, it has 1 Se at 2.33 Å and 2 Ca at 2.72 Å, and one Se atom has moved 1.1 Å away from it.", "At a charge of −2 it or the atoms near it can rearrange, but the best such structure that was found misses being stable by 0.10 eV where it comes nearest: it has 2 Ca at 2.63 Å, 2 Sr at 2.86 Å and 2 Se at 3.06 Å.", "These energies put the crystal 20 meV per atom above its competing phases of other formulas, which is within the functional's error, so it is taken as level with them, which narrows the chemical potentials' range or fixes them.", "At a charge of +1 the defect can capture an electron from the conduction-band bottom, which frees 2.66 eV. The atoms then move, by 2.2 amu^½ Å in mass-weighted distance, and give 0.36 eV to phonons, so the emission peaks at 2.29 eV. Of that relaxation, 0.18 eV is the correction for the cell's size, mostly for the ions' polarisation beyond it. The motion and its forces are only those within the cell. By the forces that set off that motion, the phonons' mean energy is 24 meV, and so the Huang–Rhys factor is 15. That makes the band 0.22 eV wide at half its height in the cold, and 0.33 eV at 300 K. The two states' parabolas cross 3.6 eV up, which is the classical barrier to capture without light. Any error in HSE06's gap passes into these energies. Stiff modes rule the phonons' mean energy, so the Huang–Rhys factor is a lower bound. In our tests in GaN, this method's emission peaks were 0.15 to 0.9 eV too low.", "With the Fermi level at the valence-band top, the formation energy is 4.54 eV at a charge of −1. By these runs that charge is never stable, and in a larger cell the defect may not keep it.", "Each charge's spin was chosen at a k-point that splits degenerate levels, and in PBEsol unless another came close there, so a higher one may be the true one. Only its likeliest places were calculated, so a lower one may have been missed. Only the nearest neighbours are listed, so longer bonds may be left out. HSE06 often makes so wide a gap too narrow, by a few tenths of an eV or, in the widest, by over 2 eV, so levels may lie further from one edge or both than is given, and one just inside the true gap may be missed. The edges' error also passes into the formation energies of charged states, and of those with a shallow or localised carrier.", "The remaining notes are on the crystal's structure and ground state.", "Another structure of this formula, one from Alexandria in space group R-3m, lies 10 meV per atom below the crystal."], "on_the_method": {"known_error": "This sort of defect wasn't checked systematically, but donors' levels deeper than 0.1 eV were 0.4 eV from measured ones on average, and anion vacancies' 0.6 eV; formation energies were 0.5 eV off for Schottky and Frenkel pairs, nearly all in halides, and a like calculation of neutral oxygen vacancies was 0.8 eV off."}}, "run_times": {"this_property": ["Our DFT code, r²SCAN single point, 2 runs (8 atoms): 6 s (50 k-points) and 8 s (243 k-points) on 4 vCPUs (AMD EPYC).", "Our DFT code, r²SCAN single point with band energies, 4 runs (8 atoms): from 6 s (50 k-points, bands at 5 k-points) to 13 s (50 k-points, bands at 40 k-points) on 4 vCPUs (AMD EPYC), summing to 35 s.", "Our DFT code, HSE06 single point with band energies (8 atoms, 50 k-points, bands at 2 k-points): 43 s on 16 vCPUs (AMD EPYC).", "Our DFT code, r²SCAN DFPT Γ-point phonons, permittivity and Born charges with their ground state (8 atoms, 100 k-points, further k-points of its own for the field's response): 31 s on 16 vCPUs (AMD EPYC).", "pydefect, finite-size charge corrections, 27 runs: 2 to 5 s each on 4 vCPUs, summing to 74 s.", "Its runs, timed or not, include those on the perfect crystal, and any on an element, but not those behind its hull of competing phases."]}}